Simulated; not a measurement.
{"formula": "Y8PtP3Se4", "space_group": "R-3m", "property": "Bader charges", "method": {"name": "r²SCAN, with Bader's analysis of the density", "program": "our DFT code", "known_error": "In our tests on over 100 crystals, our DFT code's and VASP's mean charges of an element differed by 0.01 e in the median, and by about 0.3 e at most, in perchlorates, where our DFT code's match a calculation with all the electrons."}, "notes": ["A Bader charge is not an oxidation state: in a salt it's usually smaller, and in an alloy it also counts how the atoms share the space.", "Our own script averages the atoms' charges, and gives any maximum of the density on a bond between two like atoms of a non-metal or metalloid to those atoms.", "Electrons between the atoms, as in an electride, count as an atom's unless the density has a maximum there.", "The values leave out spin–orbit coupling."], "values": {"mean_charges_e": {"Y": 1.79, "Pt": -2.21, "P": -2.03, "Se": -1.51}, "mean_basin_volumes_Å3": {"Y": 15.5, "Pt": 34.1, "P": 30.9, "Se": 32.2}}, "structure": {"cell": {"a": 8.091, "c": 20.094}, "sites": [["Y", "6c", 0, 0, 0.2571], ["Y", "18h", 0.1663, 0.8337, 0.5891], ["Pt", "3a", 0, 0, 0], ["P", "9e", 0.5, 0, 0], ["Se", "3b", 0, 0, 0.5], ["Se", "9d", 0.5, 0, 0.5]], "relaxed_in": "r²SCAN", "starting_structure": "a calculated one from the Alexandria database"}, "ground_state": {"method": "r²SCAN", "program": "our DFT code", "energy_above_hull_meV_per_atom": 40, "magnetic_order": "none"}, "run_times": {"this_property": ["Our DFT code, r²SCAN single point with Bader charges (16 atoms, 700 k-points): 27 s on 16 vCPUs (AMD EPYC)."]}}